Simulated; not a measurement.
{"formula": "NdOCl", "space_group": "P4/nmm", "property": "point defect", "of": {"defect": "interstitial H"}, "method": {"name": "HSE06 supercell at one k-point, with the atoms held where r²SCAN left them after a search in PBEsol, and corrected for its size", "program": "VASP 6.6.1, with our DFT code for the band gap and the permittivities, and pydefect 0.10.1 for the correction", "known_error": "Hydrogen's levels were 0.09 eV from measured ones on average in eight semiconductors, though in wide gaps it came out deep where a shallow state is also seen."}, "notes": ["Charges from +1 to −1 were calculated, in a supercell of 48 atoms whose images lie 10.6 Å apart. There, at one mean-value k-point, away from Γ, VASP relaxed eleven defect structures with PBEsol, and then, with r²SCAN, the best at each charge that the defect held. A relaxation stops, often at its first step in the second functional, once it is predicted to gain under 4 meV more in the first or 8 meV in the second, and that gain is counted. One that runs out of steps may have up to 50 meV left. The size correction (after Kumagai and Oba) uses a static permittivity of 10.1 to 15.4 by axis.", "Only its likeliest places were calculated, so a lower one may have been missed. Only the nearest neighbours are listed, so longer bonds may be left out.", "The remaining notes are on the crystal's structure and ground state.", "Nd is calculated as trivalent, with its 4f electrons held in the core, so their moment and levels are left out. Its PAW file is pslibrary's, regenerated with an added f projector that was set by agreement with VASP.", "The gap in r²SCAN is usually too narrow, but the 4f levels that are left out, above all Pr's and Tb's, can really lie inside a wide gap, and make the real one narrower still."], "caution": "Some of these results are doubtful; see the notes after them.", "values": {"host_band_gap_eV": 6.07, "stable_charges": [1, -1], "transition_levels": [{"charges": "+1/-1", "above_valence_band_eV": 4.06, "below_conduction_band_eV": 2.0}]}, "structure": {"origin_choice": 2, "cell": {"a": 4.051, "c": 6.805}, "sites": [["Nd", "2c", 0.25, 0.25, 0.1739], ["O", "2a", 0.75, 0.25, 0], ["Cl", "2c", 0.25, 0.25, 0.6284]], "relaxed_in": "r²SCAN", "starting_structure": "a measured one from the Crystallography Open Database"}, "ground_state": {"method": "r²SCAN", "program": "our DFT code", "energy_above_hull_meV_per_atom": 0, "magnetic_order_without_4f_moments": "none"}, "notes_on_the_results": {"notes": ["VASP then ran HSE06 on three of the defect's structures and on the perfect cell, with the atoms held. Those are the states that were stable in r²SCAN or might become so, and the hybrid hasn't tested any other charge. The valence-band top is the perfect cell's highest level, moved by r²SCAN's step from its k-point to the true top, and the gap of 6.1 eV is HSE06's by our DFT code. The 4f electrons of Nd are held in the core, so any band edge, level or trapping that they would bring is left out.", "As the Fermi level rises through the gap, the defect's charge goes from +1 to −1. (+1/−1) lies 4.06 eV above the valence-band top and 2.00 eV below the conduction-band bottom. It takes more than one electron at once (negative U), and there the charge 0 lies 0.99 eV higher.", "Counting from the valence-band top, the study from r²SCAN's energies, in the same gap, has (+1/−1) at 4.06 eV.", "At a charge of +1, it has 1 O at 0.98 Å. At a charge of −1, it has 2 Nd at 2.18 Å, 1 O at 2.46 Å and 2 Cl at 2.52 Å.", "HSE06 often makes so wide a gap too narrow, by a few tenths of an eV or, in the widest, by over 2 eV, so levels may lie further from one edge or both than is given, and one just inside the true gap may be missed."]}, "run_times": {"this_property": ["Our DFT code, r²SCAN single point (6 atoms, 96 k-points): 6 s on 4 vCPUs (AMD EPYC).", "Our DFT code, HSE06 single point with band energies (6 atoms, 75 k-points, bands at 5 k-points): 35 s on 16 vCPUs (AMD EPYC).", "Our DFT code, r²SCAN single point with band energies (6 atoms, 245 k-points, bands at 4 k-points): 8 s on 4 vCPUs (AMD EPYC).", "Our DFT code, r²SCAN DFPT Γ-point phonons, permittivity and Born charges with their ground state (6 atoms, 96 k-points, 384-point k-mesh for the field's response in a reduced basis, 864-point k-mesh for the sum of the electric susceptibility): 1.7 min on 4 vCPUs (Intel Xeon 6975P-C).", "pydefect, finite-size charge corrections, 13 runs: 2 to 4 s each on 4 vCPUs, summing to 28 s.", "Its runs, timed or not, include those on the perfect crystal, and the semilocal search for the defect's structures."]}}